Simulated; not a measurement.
{"formula": "Ca5Ga4Al", "space_group": "P4/mmm", "property": "orbital make-up of the electronic states", "method": {"name": "r²SCAN, with Löwdin's projections of the states", "program": "our DFT code", "known_error": "In our tests on 61 crystals, our DFT code and VASP agreed within 0.05 eV on a centre and 1 point on a share nine times in ten, but another choice of orbitals often changes a share by 10 to 60% of itself, and typically moves a centre by 0.1 eV, or by 0.3 for an early metal's d and 0.7 for a metal's p."}, "notes": ["Our DFT code projects the states on free atoms' orbitals, made orthogonal by Löwdin's method, and our own script averages over energy, so counts and shares are approximate.", "A shell's centre is the mean energy of the middle 80% of its filled states, over all its element's atoms, and its marks are the means around their 10% and 90% points. Its count includes its share of the bonds, so a formally empty shell has one too.", "Energies are from the Fermi level, and states are counted down to −17 eV. A shell may have gaps between its marks, so its centre is a mean and needn't be a level. Weight in a distant band can pull a mark far out, and the centre too.", "Densities of states are of both spins, and are converged to about 5%, except beside narrow peaks and in dips. Those at the Fermi level are averaged over about 0.1 eV, so beside a steep edge they take in its tail.", "The rest of the states lies in shells that aren't named, such as most elements' outer s, or in no orbital, as between the atoms. Most metals' empty p shells aren't projected on, so their neighbours' counts and shares take in part of that weight.", "The empty d shell of Ca is projected on for the shares, and not for the counts.", "The d shell of Ca is wide enough to take in part of the neighbours' states, so its weight at the Fermi level can be too high."], "values": {"filled_shells": {"Ga 4s": {"electrons_per_atom": 1.6, "centre_eV": -5.87, "lower_mark_eV": -7.1, "upper_mark_eV": -3.1}, "Ga 4p": {"electrons_per_atom": 2.7, "centre_eV": -1.47, "lower_mark_eV": -4.1, "upper_mark_eV": -0.4}, "Al 3p": {"electrons_per_atom": 2.7, "centre_eV": -1.52, "lower_mark_eV": -4.2, "upper_mark_eV": -0.4}}, "states_at_the_fermi_level_per_eV_per_atom": 0.43, "mean_states_per_eV_per_atom_in_ranges_from_the_fermi_level": {"−1.5 to 0 eV": 0.61, "−0.3 to 0 eV": 0.45, "0 to 0.3 eV": 0.42, "0 to 1.5 eV": 0.44}, "shares_at_the_fermi_level_percent": {"Ga 4p": 46, "Ca 3d": 35, "Al 3p": 11, "Ga 4s": 4, "the rest": 5}, "states_at_the_fermi_level_per_eV_per_atom_of_its_element": {"Ca 3d": 0.3, "Ga 4s": 0.041, "Ga 4p": 0.49, "Al 3p": 0.47}}, "structure": {"cell": {"a": 3.655, "c": 18.341}, "sites": [["Ca", "1a", 0, 0, 0], ["Ca", "2g", 0, 0, 0.1984], ["Ca", "2g", 0, 0, 0.3958], ["Ga", "2h", 0.5, 0.5, 0.0988], ["Ga", "2h", 0.5, 0.5, 0.2986], ["Al", "1d", 0.5, 0.5, 0.5]], "relaxed_in": "r²SCAN", "starting_structure": "a calculated one from the Alexandria database"}, "ground_state": {"method": "r²SCAN", "program": "our DFT code", "energy_above_hull_meV_per_atom": 74, "magnetic_order": "none"}, "notes_on_the_results": {"notes": ["Within 1.5 eV of the Fermi level the density of states, per eV and atom and averaged over about 0.1 eV, is highest (1.04) at −1.45 eV. It stays above half of that from −1.73 to −0.53 eV, which reaches beyond those 1.5 eV. Within 1.5 eV of the Fermi level it is lowest (0.41) at +0.20 eV."]}, "run_times": {"this_property": ["Our DFT code, r²SCAN single point with density of states, 2 runs (10 atoms, 300 k-points, 1,296-point k-mesh for the density of states): 23 to 24 s each on 16 vCPUs (AMD EPYC).", "Of these, the runs added for the analysis of the shells (methods run: r²SCAN) used 6.1 vCPU-minutes.", "Of these, the runs added for the analysis of the Fermi level (methods run: r²SCAN) used 6.4 vCPU-minutes.", "A calculation may also rest on runs that weren't added for it."]}}